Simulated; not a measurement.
{"formula": "BaCo2(AsO4)2", "space_group": "P-1", "property": "effective masses", "method": {"name": "r²SCAN+U without spin–orbit coupling or phonons, as the bare bands' conductivity masses, averaged over each edge's carriers at 300 K", "program": "The DFT code and BoltzTraP2 26.3.1"}, "notes": ["A carrier's mass is the harmonic mean over directions.", "The distance to the next band is the least at one k-point, among the states within 0.1 eV of the edge.", "The moments are held in their order, which a real crystal may have lost at 300 K. Another order, even of nearly the same energy, can halve or double a heavy mass.", "Values are capped at 50 mₑ. A heavier mass is only rough, and the interpolation's noise can make it far too light.", "These masses can depend strongly on the U, and with the same U two codes differed by a quarter in one of our tests. Real carriers in such a crystal may hop as small polarons, which are left out.", "The remaining notes are on the crystal's structure and ground state.", "In our tests on oxides, the gap in r²SCAN with a U missed measured ones by 0.5 eV on average, and was about as often too wide as too narrow.", "r²SCAN+U can choose the wrong magnetic order, or give one to a crystal that really has none."], "caution": "Some of these results are doubtful; see the notes after them.", "values": {"electron_mass_mₑ": 0.45, "electron_masses_by_direction_mₑ": {"at 2° from c": 0.41, "at 16° from the normal to the ac plane": 0.45, "at 18° from a": 0.51}, "electron_density_of_states_mass_mₑ": 0.44, "effective_density_of_conduction_states_at_300_K_per_cm3": 7.4e+18, "distance_to_the_next_conduction_band_of_its_spin_eV": 0.4, "hole_mass_mₑ": 14, "hole_masses_by_direction_mₑ": {"at 19° from the normal to the bc plane": 6.0, "at 19° from b": 21, "normal to the ab plane": "over 50"}, "hole_density_of_states_mass_mₑ": 8.9, "effective_density_of_valence_states_at_300_K_per_cm3": 6.6e+20, "distance_to_the_next_valence_band_of_its_spin_eV": 0.01}, "structure": {"cell": {"a": 5.393, "b": 5.602, "c": 6.804, "alpha": 76.73, "beta": 83.56, "gamma": 62.89}, "sites": [["Ba", "1a", 0, 0, 0], ["Co", "2i", 0.3098, 0.236, 0.3372], ["As", "2i", 0.3492, 0.3974, 0.7642], ["O", "2i", 0.0802, 0.7074, 0.6915], ["O", "2i", 0.3277, 0.2762, 0.0112], ["O", "2i", 0.3457, 0.585, 0.2864], ["O", "2i", 0.3542, 0.1538, 0.6453]], "relaxed_in": "r²SCAN+U (U = 2.3 eV on Co)", "starting_structure": "a calculated one from the Open Quantum Materials Database"}, "ground_state": {"method": "r²SCAN+U", "program": "dft", "energy_above_hull_meV_per_atom": 72, "magnetic_order": "antiferromagnetic"}, "notes_on_the_results": {"notes": ["Holes: 5.99 mₑ at 19° from the normal to the bc plane, 21.0 at 19° from b and 140 normal to the ab plane, with a harmonic mean of 13.5. Their density-of-states mass, with all bands and valleys, is 8.87 mₑ. At the edge's own wavevector, the next band of its spin lies 0.20 eV lower. Among the states within 0.1 eV of the edge, that vertical distance falls to about 0.01 eV.", "The magnetic cell is twice as large as the crystal's primitive cell. That folds the bands, so the next band can be the same one, brought from another wavevector.", "The remaining notes are on the crystal's structure and ground state.", "The crystal lies 72 meV per atom above another structure of this formula, a measured one (COD 2219457) in space group R-3."], "on_the_method": {"known_error": "We have no test on magnets or on bands as narrow as its holes', whose masses depend strongly on the functional and the U, and whose real carriers often hop as small polarons."}}, "run_times": {"this_property": ["r²SCAN+U single point with band energies, 6 runs (26 atoms, 140 k-points, spin-polarised): from 21 s (bands at 1 k-point) to 2.8 min (bands at 320 k-points) on 16 vCPUs, summing to 9.3 min.", "BoltzTraP2, band interpolation and Boltzmann transport (26 atoms, 14 bands, 548 irreducible k-points): 13 s on 4 vCPUs (AMD EPYC).", "Together these used 2.5 vCPU-hours."]}}